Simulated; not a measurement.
{"formula": "MnSc2Se2S2", "space_group": "Cm", "property": "Raman spectrum", "method": {"name": "harmonic modes at Γ, from force constants by displacements in r²SCAN, and Born charges and Raman tensors by perturbation theory in PBEsol, with Placzek's formula for a powder's areas at 532 nm and 300 K, off resonance", "program": "The DFT code, with our own scripts for the modes, their symmetries and their areas", "known_error": "In our tests on 11 magnets with a gap, ten of them with a U, half of 62 measured Raman lines were met within 1.2%, and nine in ten within 3.8%."}, "notes": ["Strongest means of largest area. Widths aren't calculated, and a narrow line may stand taller.", "At third order the DFT code takes a magnet only in a GGA without a U, whose gap is usually far too narrow, and the response may then be several times too large. So the lines' areas, the permittivity and any longitudinal frequency are unsettled, and nothing that rests on them counts as a value.", "Only a few kinds of bond are examined in naming a mode's motion, so it may also stretch others.", "Scattering by magnons is left out.", "The remaining notes are on the crystal's structure and ground state.", "r²SCAN can choose the wrong magnetic order, or give one to a crystal that really has none."], "caution": "Some of these results are doubtful; see the notes after them.", "structure": {"cell": {"a": 13.877, "b": 3.757, "c": 6.545, "beta": 117.58}, "sites": [["Mn", "2a", 0, 0, 0], ["Sc", "2a", 0.262, 0, 0.3071], ["Sc", "2a", 0.7312, 0, 0.7543], ["Se", "2a", 0.1135, 0, 0.4644], ["Se", "2a", 0.369, 0, 0.053], ["S", "2a", 0.6335, 0, 0.0099], ["S", "2a", 0.867, 0, 0.5789]], "relaxed_in": "r²SCAN", "starting_structure": "a calculated one, made by putting other elements into a structure from the Materials Project or the Crystallography Open Database and relaxing it with the learned potential PET-OMat"}, "values": {"lines_allowed_by_symmetry": 18, "strongest_line_cm-1": null, "strongest_line_percent_of_area": null, "strongest_line_efficiency_1e-9_per_cm_per_sr": null, "total_efficiency_1e-9_per_cm_per_sr": null, "lines": [{"frequency_cm-1": 84, "symmetry": "A″", "area_percent_of_strongest": null, "kinetic_energy_and_motion": "Mn 77%"}, {"frequency_cm-1": 115, "symmetry": "A′", "area_percent_of_strongest": null, "kinetic_energy_and_motion": "Se 41%, Sc 24%, Mn 21%"}, {"frequency_cm-1": 121, "symmetry": "A″", "area_percent_of_strongest": null, "kinetic_energy_and_motion": "Sc 52%, Se 27%, S 21%"}, {"frequency_cm-1": 138, "symmetry": "A″", "area_percent_of_strongest": null, "kinetic_energy_and_motion": "Se 93%"}, {"frequency_cm-1": 139, "symmetry": "A′", "area_percent_of_strongest": null, "kinetic_energy_and_motion": "Mn 68%, Sc 21%"}, {"frequency_cm-1": 142, "symmetry": "A′", "area_percent_of_strongest": null, "kinetic_energy_and_motion": "Se 80%"}, {"frequency_cm-1": 163, "symmetry": "A′", "area_percent_of_strongest": null, "kinetic_energy_and_motion": "Se 41%, Mn 28%, Sc 22%"}, {"frequency_cm-1": 166, "symmetry": "A′", "area_percent_of_strongest": null, "kinetic_energy_and_motion": "Se 70%, S 16%"}, {"frequency_cm-1": 186, "symmetry": "A″", "area_percent_of_strongest": null, "kinetic_energy_and_motion": "S 85%; stretches Sc–S and Mn–S"}, {"frequency_cm-1": 189, "symmetry": "A′", "area_percent_of_strongest": null, "kinetic_energy_and_motion": "S 52%, Mn 24%"}, {"frequency_cm-1": 199, "symmetry": "A″", "area_percent_of_strongest": null, "kinetic_energy_and_motion": "Sc 74%, Se 24%"}, {"frequency_cm-1": 211, "symmetry": "A′", "area_percent_of_strongest": null, "kinetic_energy_and_motion": "Sc 62%, Se 32%"}, {"frequency_cm-1": 227, "symmetry": "A′", "area_percent_of_strongest": null, "kinetic_energy_and_motion": "S 69%, Sc 22%; stretches Sc–S"}, {"frequency_cm-1": 250, "symmetry": "A″", "area_percent_of_strongest": null, "kinetic_energy_and_motion": "S 73%, Sc 27%; stretches Sc–S"}, {"frequency_cm-1": 267, "symmetry": "A′", "area_percent_of_strongest": null, "kinetic_energy_and_motion": "S 74%; stretches Sc–S"}, {"frequency_cm-1": 291, "symmetry": "A′", "area_percent_of_strongest": null, "kinetic_energy_and_motion": "S 49%, Sc 45%; stretches Sc–S"}, {"frequency_cm-1": 297, "symmetry": "A′", "area_percent_of_strongest": null, "kinetic_energy_and_motion": "Sc 65%, S 21%"}, {"frequency_cm-1": 328, "symmetry": "A′", "area_percent_of_strongest": null, "kinetic_energy_and_motion": "S 50%, Sc 46%; stretches Sc–S"}], "optical_modes_by_where_symmetry_allows_them": {"Raman and infrared": "12A′ + 6A″"}, "mean_electronic_permittivity_in_PBEsol": null}, "ground_state": {"method": "r²SCAN", "program": "dft", "energy_above_hull_meV_per_atom": 32, "magnetic_order": "antiferromagnetic"}, "notes_on_the_results": {"notes": ["By the unsettled areas, the line of largest area, at 297 cm⁻¹ and of symmetry A′, has an efficiency of 4590 × 10⁻⁹ per cm and steradian, and 16% of the area of all the transverse lines. Together, they have 28192 × 10⁻⁹ per cm and steradian.", "The line at 267 cm⁻¹ is 67% as strong as the strongest, so the calculation's error could make them change places.", "In the vibration at 297 cm⁻¹, with the largest move of an atom taken as 0.1 Å, the first-order changes of length include +0.01 to +0.09 Å for Mn–S (2.51 to 2.62 Å long, and changing most at 2.51), −0.06 to +0.04 Å for Sc–S (2.53 to 2.70 Å long, and changing most at 2.53) and −0.09 to +0.08 Å for Sc–Se (2.63 to 2.75 Å long, and changing most at 2.63).", "For the three strongest lines by the unsettled areas, the sites with at least 15% of the kinetic energy are: Sc2 (43%), Sc1 (22%) and S2 (16%) in the A′ line at 297 cm⁻¹; S1 (60%) in the A′ line at 267 cm⁻¹; S2 (43%) and S1 (26%) in the A′ line at 227 cm⁻¹. An element's sites are numbered in the structure's order.", "The Raman tensors hadn't quite settled with the k-points and the real-space grids. The DFT code bounds their error by 20% of the largest entry, and a strength goes as their square.", "With a least direct gap of only 0.42 eV in PBEsol, the Raman strengths are rough, and in our test a gap of 1.2 eV gave ZnO the wrong strongest line. They grow fast as a gap narrows, so any error in the gap shows in them, and a laser of 2.33 eV that is near the real gap, or above it, gives other strengths, by resonance.", "Polar modes are given at their transverse frequencies, with only the Raman area that is scattered within about 15 cm⁻¹ of those. Their longitudinal and oblique waves scatter at other frequencies, up to 353 cm⁻¹, and are left out of the lines, the total and the shares.", "A separate calculation of its harmonic spectrum, by frozen waves, found no imaginary mode at its own wavevectors.", "The remaining notes are on the crystal's structure and ground state.", "Without a U, the gap in r²SCAN of a compound with moments on an open d shell can be several times too narrow."]}, "run_times": {"this_property": ["r²SCAN finite-difference Γ-point phonons with their ground state (14 atoms, 80 k-points, spin-polarised): 15 min on 16 vCPUs (Intel Xeon).", "PBEsol single point, 2 runs (14 atoms, spin-polarised): 23 s (30 k-points) and 47 s (80 k-points) on 4 vCPUs (Intel Xeon).", "PBEsol single point (14 atoms, 120 k-points, spin-polarised): 19 s on 16 vCPUs (Intel Xeon).", "PBEsol DFPT Raman tensors and χ⁽²⁾ with their ground state (14 atoms, 48 k-points, 960-point k-mesh for the field's response in a reduced basis, spin-polarised): 2.7 h on 32 vCPUs (Intel Xeon).", "PBEsol DFPT permittivity and Born charges with their ground state (14 atoms, 80 k-points, further k-points of its own for the field's response, spin-polarised): 3.6 min on 16 vCPUs (Intel Xeon).", "PBEsol single point with band energies, 2 runs (14 atoms, 120 k-points, spin-polarised): 21 s (bands at 18 k-points) and 42 s (bands at 128 k-points) on 16 vCPUs (Intel Xeon).", "Together these used 93 vCPU-hours."]}}